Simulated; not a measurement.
{"formula": "AgAuO2", "space_group": "Pmna", "property": "Mössbauer parameters", "of": {"nucleus": "197Au"}, "method": {"name": "r²SCAN", "program": "dft", "known_error": "Those of linear gold(I) were 11 to 38% too small, and those of square-planar gold(III) up to 1.9 mm/s off, most of all where the measured one is near zero."}, "notes": ["Spin–orbit coupling is left out, which can move the gradients at and beside Au. In our tests it moved some heavy elements' by next to nothing, and Bi's in Bi₂Se₃ by over half.", "The remaining notes are on the crystal's structure and ground state.", "r²SCAN puts Cu's and Ag's filled d levels too high, so such a compound's gap is typically 0.8 to 1.5 eV too narrow, and can close."], "caution": "The crystal's structure or ground state is in some doubt; see the notes after the results.", "values": {"sites": {"Au": {"isomer_shift_mm_per_s": null, "quadrupole_splitting_mm_per_s": 2.05, "Vzz_1e21_V_per_m2": 19.2, "asymmetry": 0.19, "Vzz_axis": "at 84° to its shortest bond (to O)"}}}, "structure": {"cell": {"a": 5.416, "b": 5.383, "c": 4.022}, "sites": [["Ag", "2a", 0, 0, 0], ["Au", "2c", 0.5, 0.5, 0], ["O", "4g", 0.25, 0.2986, 0.25]], "relaxed_in": "r²SCAN", "starting_structure": "a calculated one from the Alexandria database"}, "ground_state": {"method": "r²SCAN", "program": "dft", "energy_above_hull_meV_per_atom": 13, "magnetic_order": "none"}, "notes_on_the_results": {"notes": ["The parameters are for atoms at rest. Velocities are for the γ ray of 77.3 keV. The splitting has the sign of eQVzz, for the ground level's tabulated quadrupole moment Q of +547 mb (Stone, IAEA, INDC(NDS)-0833, 2021).", "At Au the isomer shift comes out as +1.34 mm/s.", "By Löwdin's projections in the DFT code, Au's d orbitals hold 9.01 electrons, and dxy + dx²−y² − (dxz + dyz)/2 − dz² is −0.62, with z along the axis of Vzz. These counts move charge from anions to cations, so they compare only between sites with like neighbours, and to about 0.03 electron. A positive imbalance makes Vzz more positive, but uneven p orbitals, which aren't counted, often outweigh it.", "The isomer shift is against a source in Pt, from the density at the nucleus by a straight line that is fitted to the measured shifts of 12 sites. It misses those by nearly a fifth of their range, so the shift isn't given as a value.", "The remaining notes are on the crystal's structure and ground state.", "The crystal lies 13 meV per atom above another structure of this formula, one from the Materials Project in space group P2_1/c."]}, "run_times": {"this_property": ["r²SCAN single point with electric field gradients (8 atoms, 300 k-points): 30 s on 4 vCPUs (Intel Xeon).", "r²SCAN single point (8 atoms, 300 k-points): 6 s on 4 vCPUs (AMD EPYC).", "Together these used 2.4 vCPU-minutes."]}}